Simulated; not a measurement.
{"formula": "Li2CaGeO4", "space_group": "I-42m", "property": "point defect", "of": {"defect": "N on O's site"}, "method": {"name": "r²SCAN supercell at one k-point, searched from several starting structures in PBEsol, corrected for its size, and set against HSE06's band edges", "program": "VASP 6.6.1, with our DFT code for the band edges and the permittivity, and pydefect 0.10.1 for the correction", "known_error": "Twenty-four acceptors' levels were 0.26 eV from measured ones on average, and mostly too deep; formation energies were 0.5 eV off for Schottky and Frenkel pairs, nearly all in halides, and a like calculation of neutral oxygen vacancies was 0.8 eV off."}, "notes": ["Charges from +1 to −1 were calculated, in a supercell of 64 atoms whose images lie 9.8 Å apart. There, at one mean-value k-point, away from Γ, VASP relaxed eleven defect structures with PBEsol, and then, with r²SCAN, the best at each charge that the defect held. A relaxation stops, often at its first step in the second functional, once it is predicted to gain under 4 meV more in the first or 8 meV in the second, and that gain is counted. One that runs out of steps may have up to 50 meV left. The size correction (after Kumagai and Oba) uses a static permittivity of 8.2 to 12.1 by axis.", "Each charge's spin was chosen at a k-point that splits degenerate levels, and in PBEsol unless another came close there, so a higher one may be the true one. Only the nearest neighbours are listed, so longer bonds may be left out. HSE06 often makes so wide a gap too narrow, by a few tenths of an eV or, in the widest, by over 2 eV, so levels may lie further from one edge or both than is given, and one just inside the true gap may be missed. The edges' error also passes into the formation energies of charged states, and of those with a shallow or localised carrier.", "The remaining notes are on the crystal's structure and ground state.", "The gap in r²SCAN is typically 20 to 30% too narrow, by our tests."], "values": {"host_band_gap_eV": 6.17, "stable_charges": [1, 0, -1], "transition_levels": [{"charges": "+1/0", "above_valence_band_eV": 1.45, "below_conduction_band_eV": 4.73}, {"charges": "0/-1", "above_valence_band_eV": 2.83, "below_conduction_band_eV": 3.35}], "formation_energy_with_fermi_level_at_valence_band_top_eV": {"+1": 1.4, "0": 2.85, "-1": 5.68}, "formation_energy_with_fermi_level_in_mid_gap_eV": 2.59, "growth_for_these_energies": {"favours_the_defect": "most", "chemical_potentials_from_elements_at_0_K_eV": {"N": -1.03, "O": -3.5}, "in_equilibrium_with": ["elemental Ge", "N₂ gas at 1000 K and 1 bar", "solid Li₄GeO₄ from the Materials Project", "solid CaO from the Materials Project"]}, "unpaired_electrons": {"+1": 2, "0": 1, "-1": 0}, "capture_of_a_carrier": {"charge_before": 0, "captures": "electron", "zero_phonon_line_eV": 3.35, "relaxation_energy_eV": 1.08, "mean_phonon_energy_meV": 65, "huang_rhys_factor": 16.8, "classical_barrier_to_nonradiative_capture_eV": 1.18, "emission_peak_if_radiative_eV": 2.26, "emission_width_at_300_K_eV": 0.68}}, "structure": {"cell": {"a": 5.124, "c": 6.583}, "sites": [["Li", "4d", 0, 0.5, 0.25], ["Ca", "2a", 0, 0, 0], ["Ge", "2b", 0, 0, 0.5], ["O", "8i", 0.2019, 0.2019, 0.3508]], "relaxed_in": "r²SCAN", "starting_structure": "a measured one from the Crystallography Open Database"}, "ground_state": {"method": "r²SCAN", "program": "our DFT code", "energy_above_hull_meV_per_atom": 0, "magnetic_order": "none"}, "notes_on_the_results": {"notes": ["Aligned by the mean electrostatic potential, HSE06's valence-band top lies 0.83 eV below r²SCAN's, and its conduction-band bottom 0.25 eV above r²SCAN's, whose gap is 5.09 eV with the supercell's settings. Unless it is said below, a deep level stays put while those edges move, so its depth changes by that edge's shift.", "At a charge of −1, it has 1 Ge at 1.77 Å, 2 Li at 1.95 Å and 2 Ca at 2.31 to 2.54 Å, where O had 1 Ge at 1.76 Å, 2 Li at 1.96 Å and 2 Ca at 2.37 to 2.73 Å. At a charge of 0, with one unpaired electron and 74% of the atoms' spin on one N, it has 1 Ge at 1.83 Å, 2 Li at 2.06 Å and 2 Ca at 2.46 to 2.63 Å, where O had 1 Ge at 1.76 Å, 2 Li at 1.96 Å and 2 Ca at 2.37 to 2.73 Å. At a charge of +1, with two unpaired electrons and 74% of the atoms' spin on one N, it has 1 Ge at 1.89 Å, 2 Li at 2.17 Å and 1 Ca at 2.50 Å, where O had 1 Ge at 1.76 Å, 2 Li at 1.96 Å and 1 Ca at 2.37 Å.", "At a charge of 0 the defect can capture an electron from the conduction-band bottom, which frees 3.35 eV. The atoms then move, by 2.0 amu^½ Å in mass-weighted distance, and give 1.08 eV to phonons, so the emission peaks at 2.26 eV. Of that relaxation, 0.47 eV is the correction for the cell's size, mostly for the ions' polarisation beyond it. The motion and its forces are only those within the cell. By the forces that set off that motion, the phonons' mean energy is 65 meV, and so the Huang–Rhys factor is 17. That makes the band 0.62 eV wide at half its height in the cold, and 0.68 eV at 300 K. The two states' parabolas cross 1.2 eV up, which is the classical barrier to capture without light. Any error in HSE06's gap passes into these energies. Stiff modes rule the phonons' mean energy, so the Huang–Rhys factor is a lower bound. In our tests in GaN, this method's emission peaks were 0.15 to 0.9 eV too low.", "N₂ and O₂ are taken as no richer than at 1000 K and 1 bar, and all else is at 0 K. With the Fermi level less than 0.50 eV below the conduction-band bottom its energy is below zero, so it would form until it had pushed the Fermi level back."]}, "run_times": {"this_property": ["Our DFT code, r²SCAN single point (8 atoms, 5×5×5 k-mesh): 5 s on 4 vCPUs (AMD EPYC).", "Our DFT code, HSE06 single point with band energies (8 atoms, 75 k-points, bands at 3 k-points): 18 s on 16 vCPUs (AMD EPYC).", "Our DFT code, r²SCAN single point with band energies (8 atoms, 6×6×6 k-mesh, bands at 4 k-points): 7 s on 4 vCPUs (AMD EPYC).", "Our DFT code, r²SCAN DFPT Γ-point phonons, permittivity and Born charges with their ground state (8 atoms, 5×5×5 k-mesh, further k-points of its own for the field's response): 22 s on 4 vCPUs (AMD EPYC).", "pydefect, finite-size charge corrections, 12 runs: 2 s each on 4 vCPUs, summing to 24 s.", "Its runs, timed or not, include those on the perfect crystal, and any on an element, but not those behind its hull of competing phases."]}}